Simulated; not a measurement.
{"formula": "LiPbYS3", "space_group": "C2/m", "property": "effective masses", "method": {"name": "r²SCAN without spin–orbit coupling or phonons, as the bare bands' conductivity masses, averaged over each edge's carriers at 300 K", "program": "The DFT code and BoltzTraP2 26.3.1", "known_error": "Without spin–orbit coupling, masses in compounds of Tl, Pb, Bi, Po or At can be far off, and in our tests on two lead chalcogenides were about four times the measured ones or more."}, "notes": ["A carrier's mass is the harmonic mean over directions.", "The distance to the next band is the least at one k-point, among the states within 0.1 eV of the edge.", "Spin–orbit coupling on its heavy atoms can change the masses markedly.", "Coordinates of k are in the reciprocal axes of the conventional cell.", "The remaining notes are on the crystal's structure and ground state.", "Without spin–orbit coupling, the gap in r²SCAN of a compound of Pb, Bi or Po can be far wider than the real one, as it is in PbTe and Bi₂Te₃.", "With spin–orbit coupling a gap in r²SCAN is usually too narrow, so it needn't be nearer the real one than the gap without."], "structure": {"cell": {"a": 16.938, "b": 3.936, "c": 8.351, "beta": 104.03}, "sites": [["Li", "4i", 0.0008, 0, 0.6968], ["Pb", "4i", 0.3675, 0, 0.938], ["Y", "4i", 0.3348, 0, 0.412], ["S", "2a", 0, 0, 0], ["S", "2d", 0, 0.5, 0.5], ["S", "4i", 0.1676, 0, 0.3596], ["S", "4i", 0.172, 0, 0.8136]], "relaxed_in": "r²SCAN", "starting_structure": "a calculated one from the Open Quantum Materials Database"}, "values": {"electron_mass_mₑ": 0.45, "electron_masses_by_direction_mₑ": {"along b": 0.3, "along [10−1]": 0.52, "at 24° from the normal to the ab plane": 0.69}, "electron_density_of_states_mass_mₑ": 0.45, "effective_density_of_conduction_states_at_300_K_per_cm3": 7.6e+18, "conduction_bottom_at": "zone-boundary point k = (1, 0, 0)", "distance_to_the_next_conduction_band_eV": 0.7, "hole_mass_mₑ": 0.41, "hole_masses_by_direction_mₑ": {"along b": 0.23, "at 25° from c": 0.51, "at 11° from [101]": 0.95}, "hole_density_of_states_mass_mₑ": 0.46, "effective_density_of_valence_states_at_300_K_per_cm3": 7.8e+18, "valence_top_at": "zone-boundary point k = (1, 0, −0.5)", "distance_to_the_next_valence_band_eV": 0.5}, "ground_state": {"method": "r²SCAN", "program": "dft", "energy_above_hull_meV_per_atom": 29, "magnetic_order": "none"}, "run_times": {"this_property": ["r²SCAN single point with band energies (12 atoms, 36 k-points, bands at 60 k-points): 20 s on 4 vCPUs (Intel Xeon).", "r²SCAN single point with band energies, 5 runs (12 atoms, 36 k-points): from 6 s (bands at 320 k-points) to 19 s (bands at 263 k-points) on 16 vCPUs, summing to 55 s.", "BoltzTraP2, band interpolation and Boltzmann transport (12 atoms, 3 bands, 698 irreducible k-points): 20 s on 4 vCPUs (AMD EPYC).", "Together these used 17 vCPU-minutes."]}}